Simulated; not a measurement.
{"formula": "NbO2", "space_group": "I4_1/a", "property": "relaxed structure and ground state", "method": {"name": "PBE+D3", "program": "dft", "in_general": "The crystal is relaxed with density functional theory in a plane-wave PAW code, using PBE+D3, with spin. That is PBE, a GGA functional, with the D3(BJ) correction for dispersion forces. DFT starts from a learned potential's guess (PET-MAD or PET-OMat) where that lies near the starting structure, and from the starting structure too where the guess goes far. A few collinear magnetic orders are tried wherever a moment survives, and the relaxation keeps the starting symmetry unless such an order lowers it. All this is at 0 K, for perfectly ordered crystals, without zero-point energy, spin–orbit coupling or a Hubbard U."}, "structure": {"origin_choice": 2, "cell": {"a": 13.7, "c": 6.018}, "sites": [["Nb", "16f", 0.1132, 0.1235, 0.4739], ["Nb", "16f", 0.1249, 0.3836, 0.2207], ["O", "16f", 0.0131, 0.3735, -0.015], ["O", "16f", 0.027, 0.3764, 0.5058], ["O", "16f", 0.1248, 0.0235, 0.7484], ["O", "16f", 0.1255, 0.0128, 0.2568]], "relaxed_in": "PBE+D3", "starting_structure": "a measured one from the Crystallography Open Database", "before_relaxation": {"space_group": "I4_1/a", "origin_choice": 2, "cell": {"a": 13.7, "c": 5.987}, "sites": [["Nb", "16f", 0.118, 0.125, 0.483], ["Nb", "16f", 0.125, 0.383, 0.234], ["O", "16f", 0.014, 0.37, 0.001], ["O", "16f", 0.029, 0.375, 0.501], ["O", "16f", 0.124, 0.03, 0.743], ["O", "16f", 0.132, 0.016, 0.253]]}}, "values": {"volume_Å3_per_atom": 11.76, "density_g_per_cm3": 5.88, "formation_energy_eV_per_atom": -2.539, "band_gap_eV": 0.46, "least_direct_gap_eV": 0.59, "magnetic_order": "none"}, "measured": ["Measured at an unlisted temperature: a = 13.700 Å and c = 5.987 Å (Arkiv foer Kemi 19, 435, 1962; COD 1538349). The relaxed volume is 0.5% larger. In the measured cell, the relaxed fractional coordinates put every atom within 0.11 Å of its measured place."], "notes_on_the_results": {"notes": ["Relaxed NbO₂: space group I4_1/a, 48 atoms in the primitive cell, 11.76 Å³ per atom, 5.88 g/cm³", "Neighbours: Nb1 has 6 O at 1.93 to 2.15 Å and 1 Nb at 2.69 Å [NbO₆ octahedron, uneven bonds, angles 79 to 100°]. Nb2 has 6 O at 1.93 to 2.19 Å and 1 Nb at 2.69 Å [NbO₆ octahedron, uneven bonds, angles 77 to 98°]. O1 has 3 Nb (1 at 2.00, 1 at 2.03 and 1 at 2.09 Å). O2 has 3 Nb (1 at 1.93, 1 at 2.13 and 1 at 2.18 Å). O3 has 3 Nb (1 at 1.93, 1 at 2.15 and 1 at 2.19 Å). O4 has 3 Nb (1 at 2.01 and 2 at 2.06 Å).", "Formation energy: −2.539 eV per atom, from bcc Nb (space group Im-3m) and O₂ molecules.", "Magnetism: no moments. No lower state came from starting with parallel or opposed spins.", "Band gap (PBE+D3): 0.46 eV, indirect, from a point near k = (0, 0, 0.5) to Γ. The least direct gap is 0.59 eV, at Γ. Here k is in the reciprocal axes of the conventional cell."]}, "run_times": {"this_calculation": ["The learned potential PET-MAD, first guess at the structure, which DFT may not use (48 atoms): 16 s on 4 vCPUs (Intel Xeon).", "PBE+D3 single point, 3 runs (48 atoms, 24 k-points): from 9 s (light settings) to 98 s (spin-polarised) on 4 vCPUs, summing to 2.9 min.", "PBE+D3 single point, 2 runs (48 atoms): 9 s (96 k-points) and 15 s (81 k-points) on 16 vCPUs.", "PBE+D3 relaxation (48 atoms, 45 k-points, 8 steps): 44 s on 16 vCPUs (AMD EPYC).", "PBE+D3 single point with band energies, 2 runs (48 atoms, 45 k-points): 12 s (bands at 17 k-points) and 23 s (bands at 35 k-points) on 16 vCPUs (AMD EPYC).", "s-dftd3, D3 dispersion energies at several volumes (48 atoms): 1 s on 4 vCPUs (AMD EPYC).", "Together these used 40 vCPU-minutes."]}}